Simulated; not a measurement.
{"formula": "HfTi3Pd2", "space_group": "P4mm", "property": "optical response and colour of a metal", "method": {"name": "r²SCAN", "program": "dft", "known_error": "In our tests on 21 metals, its reflectance near 633 nm missed the measured one by 4 percentage points in the median, but by 19 to 28 in copper, TiN and AuAl₂, and in an earlier test by 38 in VN."}, "notes": ["The spectrum is that of independent particles, without local fields or spin–orbit coupling. The free electrons' damping isn't calculated, but taken as 0.1 eV. The transitions between bands are smeared by 0.1 eV, and their lifetimes, which would smooth peaks and dips, are left out.", "A reflectance is a flat surface's at normal incidence, and the colour is that of its mirror reflection in daylight. They and ε are means over polarisations. The film is free-standing and has that mean ε, and the sunlight is AM1.5G. The sphere is far smaller than the wavelength, and a value for a range is a mean over photon energy.", "The lowest plasmon is taken as the first energy at which ε₁ rises through zero with an ε₂ under 2, or under 5 if that zero is sharp. The strongest peak of energy loss can lie far higher. Over 8 eV ε₁ often grazes zero, so the plasmon can be many eV wide, and another zero could have counted. Its energy hasn't been tested against measurement."], "values": {"unscreened_plasma_energy_of_free_electrons_eV": 4.23, "least_unscreened_plasma_energy_over_polarisations_eV": 3.42, "polarisation_of_plasmon_and_onset": "across c", "lowest_plasmon_eV": 12.39, "interband_onset_eV": null, "reflectance_percent": {"450 nm": 60, "550 nm": 59, "633 nm": 64, "650 nm": 64}, "permittivity_at_633_nm": {"ε1": -8.9, "ε2": 27}, "interband_ε2": {"0.5 eV": 33, "0.75 eV": 41, "1 eV": 38, "1.25 eV": 33, "1.5 eV": 37, "2 eV": 25, "3 eV": 11, "5 eV": 10}, "plasmonic_quality_−ε1/ε2_at_633_nm": 0.33, "colour_CIELAB": {"L*": 82, "a*": 3, "b*": 1, "C*": 3}, "sunlight_absorbed_by_an_opaque_piece_percent": 39, "daylight_through_a_10_nm_film_percent": 20, "width_of_hyperbolic_range_eV": 0.0, "absorption_of_a_small_sphere_in_water_um2_per_um3": {"400 to 700 nm": 15, "700 to 1350 nm": 3.8}, "mean_interband_ε2_from_800_to_2500_nm": 37}, "structure": {"cell": {"a": 3.134, "c": 10.247}, "sites": [["Hf", "1a", 0, 0, 0], ["Ti", "1a", 0, 0, 0.3346], ["Ti", "1b", 0.5, 0.5, 0.4994], ["Ti", "1b", 0.5, 0.5, 0.8144], ["Pd", "1a", 0, 0, 0.6562], ["Pd", "1b", 0.5, 0.5, 0.1803]], "relaxed_in": "r²SCAN", "starting_structure": "a calculated one from the Open Quantum Materials Database"}, "ground_state": {"method": "r²SCAN", "program": "dft", "energy_above_hull_meV_per_atom": 13, "magnetic_order": "none"}, "notes_on_the_results": {"notes": ["The free electrons' plasma energy is 4.23 eV (4.6 across c and 3.4 along c). The plasmon is given for light polarised across c, where the crystal conducts best. That polarisation's ε₁ first rises through zero at 0.64 eV, but with an ε₂ of 38 that is too damped to count as a plasmon. The lowest zero that is sharp, or has little loss, is the plasmon at 12.39 eV.", "Up to 8 eV, the mean ε₂ of the transitions between bands has local peaks of 42 at 0.8 eV and 14 at 4.5 eV. For light polarised across c, the ε₂ of the transitions between bands is already over 1 at 0.3 eV, the lowest energy that is looked at, so no onset is given. A clear window, in which it stays under 1 just above the plasmon, is looked for only where the plasmon lies under 5 eV.", "At 633 nm, by axis, ε is −14 + 30i across c and 0.18 + 20i along c. Depending on the polarisation, it reflects 69% across c and 54% along c, a contrast of 15 points.", "Between 0.5 and 5 eV, a small sphere of it in water absorbs with its most prominent peak at 3.44 eV, where its cross-section for each volume is 35 μm² per μm³ and ε is −0.83 + 9.2i for the polarisation that absorbs most. By 5 eV that cross-section has risen further, to 50. The sphere's plasmon needs ε₁ near −3.5 and a small ε₂.", "From 0.65 eV to 1.34 eV, ε₁ is negative for one polarisation and positive for another, and that is the widest of several such stretches. But to count as hyperbolic it has to be larger in size than ε₂ in both, and no such range is 0.05 eV wide. Within that stretch it comes nearest at 1.09 eV, where ε is 9.9 + 38i across c and −8.3 + 32i along c."]}, "run_times": {"this_property": ["r²SCAN single point with independent-particle optics (6 atoms, 588 k-points, 147-point k-mesh for the optics, 112 bands, k·p interpolation between the k-points): 59 s on 4 vCPUs (AMD EPYC)."]}}